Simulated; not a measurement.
{"formula": "SrPtGe3", "space_group": "I4mm", "property": "plasma frequency and Fermi velocity", "method": {"name": "r²SCAN", "program": "The DFT code and BoltzTraP2 26.3.1", "known_error": "In our tests on 28 metals, its plasma frequencies missed the measured ones by 13% in the median and were mostly too high, most of all in the magnets Fe and FeSn, at 1.7 and 2.6 times the measured."}, "notes": ["BoltzTraP2 interpolated the bands from 444 irreducible k-points. The sums over the Fermi surface are at 300 K, without spin–orbit coupling. The plasma frequency is Drude's, unscreened. All electrons are taken to have one mean free path λ, which isn't calculated. Correlations that make electrons heavier are left out."], "structure": {"cell": {"a": 4.504, "c": 10.152}, "sites": [["Sr", "2a", 0, 0, 0], ["Pt", "2a", 0, 0, 0.3533], ["Ge", "2a", 0, 0, 0.5974], ["Ge", "4b", 0, 0.5, 0.2439]], "relaxed_in": "r²SCAN", "starting_structure": "a calculated one from the Materials Project"}, "values": {"plasma_frequency_eV": 4.74, "rms_fermi_velocity_1e5_m_per_s": 7.75, "resistivity_times_mean_free_path_1e-16_ohm_m2": 17.9, "lowest_plasma_frequency_eV": 4.18, "highest_plasma_frequency_eV": 5.0, "resistivity_times_mean_free_path_along_best_axis_1e-16_ohm_m2": 16.8, "resistivity_times_mean_free_path_along_worst_axis_1e-16_ohm_m2": 20.4}, "ground_state": {"method": "r²SCAN", "program": "dft", "energy_above_hull_meV_per_atom": 0, "magnetic_order": "none"}, "notes_on_the_results": {"notes": ["The plasma frequency is 5.00 eV in the ab plane and 4.18 along c, with a root mean square of 4.74.", "The resistivity times λ is 16.8 × 10⁻¹⁶ Ω m² in the ab plane and 20.4 along c, with a harmonic mean of 17.9."]}, "run_times": {"this_property": ["r²SCAN single point with band energies, 4 runs (5 atoms, 432 k-points): from 21 s (bands at 84 k-points) to 30 s (bands at 320 k-points) on 4 vCPUs, summing to 1.8 min.", "r²SCAN single point with band energies (5 atoms, 432 k-points, bands at 444 k-points): 11 s on 16 vCPUs (AMD EPYC).", "BoltzTraP2, band interpolation and Boltzmann transport, 3 runs (5 atoms, 3 bands): from 8 s (84 irreducible k-points) to 11 s (444 irreducible k-points) on 4 vCPUs (AMD EPYC), summing to 30 s.", "Together these used 12 vCPU-minutes."]}}